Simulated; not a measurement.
{"formula": "Li4GeO4", "space_group": "Cmcm", "property": "Seebeck coefficient against doping and temperature", "of": {"carriers": "electrons"}, "method": {"name": "Boltzmann equation at a constant relaxation time, on r²SCAN's bands with spin–orbit coupling", "program": "The DFT code and BoltzTraP2 26.3.1", "known_error": "In our only tests with gaps over 1 eV in r²SCAN, on three oxides and TiCoSb, whose gaps reach 2.2 eV, it fell short of all 14 measured coefficients, typically by a third."}, "notes": ["BoltzTraP2 interpolated the bands from 101 k-points that symmetry leaves distinct, and misses further points near the edges by about 1 meV.", "Each mass is that of one parabolic band with as many electrons and the same conductivity or Seebeck coefficient.", "The values without an axis are for grains of all orientations side by side.", "While one sign of carrier conducts, the coefficient depends on how the relaxation time changes with energy, and not on its length. The second set of values has scattering in proportion to the density of states, which in doped crystals missed measurements by more, nearly always falling short, and sometimes had the wrong sign.", "The highest power factor is sought among the dopings of 10¹⁷ to 10²¹ per cm³ that give the coefficient the carriers' own sign, and leave the Fermi level within 0.5 eV of the gap.", "Doping only moves the Fermi level in the static crystal's bands, which is crude at 10²¹ per cm³. Phonon drag and polarons are left out, and whether the crystal can be so doped or so heated isn't calculated.", "The remaining notes are on the crystal's structure and ground state.", "The gap in r²SCAN is typically 20 to 30% too narrow, by our tests."], "caution": "Some of these results are doubtful; see the notes after them.", "structure": {"cell": {"a": 7.754, "b": 7.307, "c": 6.038}, "sites": [["Li", "8e", 0.1612, 0, 0], ["Li", "8g", 0.1474, 0.2721, 0.25], ["Ge", "4c", 0, 0.6601, 0.25], ["O", "8f", 0, 0.2042, 0.5067], ["O", "8g", 0.1951, 0.5366, 0.25]], "relaxed_in": "r²SCAN", "starting_structure": "a measured one from the Crystallography Open Database"}, "values": {"net_doping_per_cm3": [1e+18, 1e+19, 1e+20, 1e+21], "seebeck_coefficient_microvolt_per_K": {"300 K": [-424, -231, -79, null], "600 K": [-514, -318, -140, null], "900 K": [-568, -371, -184, null]}, "seebeck_coefficient_with_scattering_by_density_of_states_microvolt_per_K": {"300 K": [-373, -186, -52, null], "600 K": [-464, -270, -100, null], "900 K": [-516, -320, -138, null]}, "seebeck_coefficient_by_axis_microvolt_per_K": {"a": {"300 K": [-424, -231, -79, null], "600 K": [-514, -318, -140, null], "900 K": [-568, -371, -184, null]}, "b": {"300 K": [-424, -231, -79, null], "600 K": [-514, -318, -140, null], "900 K": [-568, -371, -184, null]}, "c": {"300 K": [-423, -231, -79, null], "600 K": [-514, -318, -140, null], "900 K": [-568, -371, -184, null]}}, "conductivity_over_relaxation_time_1e18_per_ohm_m_s": {"300 K": [0.047, 0.47, 4.5, null], "600 K": [0.046, 0.46, 4.4, null], "900 K": [0.044, 0.44, 4.3, null]}, "conductivity_over_relaxation_time_by_axis_1e18_per_ohm_m_s": {"a": {"300 K": [0.051, 0.5, 4.9, null], "600 K": [0.049, 0.49, 4.7, null], "900 K": [0.047, 0.47, 4.6, null]}, "b": {"300 K": [0.047, 0.47, 4.5, null], "600 K": [0.045, 0.45, 4.4, null], "900 K": [0.044, 0.44, 4.3, null]}, "c": {"300 K": [0.045, 0.45, 4.3, null], "600 K": [0.043, 0.43, 4.2, null], "900 K": [0.042, 0.42, 4.1, null]}}, "fermi_level_above_the_conduction_band_bottom_eV": {"300 K": [-0.06, 0.0, 0.13, null], "600 K": [-0.18, -0.06, 0.11, null], "900 K": [-0.32, -0.14, 0.08, null]}, "conductivity_mass_in_electron_masses": {"300 K": [0.59, 0.6, 0.62, null], "600 K": [0.61, 0.62, 0.63, null], "900 K": [0.64, 0.64, 0.65, null]}, "seebeck_mass_in_electron_masses": {"300 K": [0.58, 0.58, 0.59, null], "600 K": [0.59, 0.59, 0.6, null], "900 K": [0.59, 0.6, 0.6, null]}, "highest_power_factor_over_relaxation_time_1e10_W_per_m_K2_s": {"300 K": 3.1, "600 K": 8.7, "900 K": 16}, "doping_at_that_power_factor_per_cm3": {"300 K": 4e+19, "600 K": 1e+20, "900 K": 2e+20}, "seebeck_coefficient_at_that_power_factor_microvolt_per_K": {"300 K": -130, "600 K": -135, "900 K": -139}, "gap_of_these_bands_eV": 5.04}, "ground_state": {"method": "r²SCAN", "program": "dft", "energy_above_hull_meV_per_atom": 0, "magnetic_order": "none"}, "notes_on_the_results": {"notes": ["The bands have a gap of 5.04 eV, against a gap of 5.04 eV without spin–orbit coupling.", "Within 0.3 eV of their bottom, the conduction bands have minima at Γ (one valley).", "A null Seebeck coefficient at one doping is where the Fermi level would lie over 0.5 eV beyond the gap, which wasn't calculated.", "The remaining notes are on the crystal's structure and ground state.", "Learned potentials relaxed some other structures of this formula and put them higher, and DFT didn't calculate them, so one may still be lower."]}, "run_times": {"this_property": ["r²SCAN+SOC single point with band energies, 3 runs (18 atoms, 60 k-points): from 8 s (bands at 50 k-points) to 9 s (bands at 59 k-points) on 16 vCPUs (AMD EPYC), summing to 25 s.", "BoltzTraP2, band interpolation and Boltzmann transport (18 atoms, 12 bands, 101 irreducible k-points): 6 s on 4 vCPUs (AMD EPYC).", "BoltzTraP2, band interpolation and search for valleys (18 atoms, 12 bands, 101 irreducible k-points): 3 s on 4 vCPUs (AMD EPYC).", "Together these used 7.3 vCPU-minutes."]}}